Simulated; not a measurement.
{"formula": "La3MgAlSe7", "space_group": "P6_3", "property": "large polarons", "method": {"name": "r²SCAN+rVV10, by Fröhlich's model and Feynman's solution of it, from the band masses, the Born charges and the vibrations at Γ, with the response to a field in r²SCAN", "program": "dft", "known_error": "In our tests on six simple semiconductors and halides, the electrons' coupling lay within 20% of the value that follows from measurements in five (listed by Devreese, arXiv:cond-mat/0004497) and was half of it in CuCl (whose measured phonon we took from memory), and holes, edges of d or f bands and compounds of Pb, Bi or Po weren't tested."}, "notes": ["Spin–orbit coupling is left out. Where an edge is made of the levels of Se, other than s levels, it can change that carrier's mass severalfold, and the other values change with the mass.", "Masses are in electron masses, at the polar phonons' energy from each band edge, and α is the Fröhlich coupling. The model leaves out short-range forces, which can trap a carrier whatever its α.", "The remaining notes are on the crystal's structure and ground state.", "The gap in r²SCAN+rVV10 is typically 20 to 30% too narrow, by our tests."], "structure": {"cell": {"a": 10.569, "c": 6.402}, "sites": [["La", "6c", 0.1482, 0.3764, 0], ["Mg", "2a", 0, 0, 0.2935], ["Al", "2b", "1/3", "2/3", 0.4159], ["Se", "2b", "1/3", "2/3", 0.7833], ["Se", "6c", 0.0945, 0.5738, 0.2728], ["Se", "6c", 0.0965, 0.2405, 0.5509]], "relaxed_in": "r²SCAN+rVV10", "starting_structure": "a guess, made by putting other elements into another crystal's structure, and relaxing or resizing it with learned potentials"}, "values": {"electron_frohlich_coupling": 1.83, "electron_polaron_binding_meV": 47, "electron_polaron_mass_m_e": 1.2, "hole_frohlich_coupling": 1.79, "hole_polaron_binding_meV": 46, "hole_polaron_mass_m_e": 1.4, "mean_longitudinal_polar_phonon_meV": 25}, "ground_state": {"method": "r²SCAN+rVV10", "program": "dft", "energy_above_hull_meV_per_atom": 0, "magnetic_order": "none"}, "notes_on_the_results": {"notes": ["ε∞ is 7.02 and ε₀ is 16.7, and 1/ε∞ − 1/ε₀, as a mean over directions, is 0.0823. The longitudinal polar modes that screen most lie between 16 and 44 meV.", "Electrons, at K: the conductivity mass is 0.85, and α uses ⟨√m⟩² = 0.86. Summed over the polar modes, α is 1.83, and with a mean phonon of 25 meV the length √(ħ/2mω) is 13.3 Å. The polaron is bound by 46.8 meV, and its mass is 1.2.", "Holes, at Γ: the conductivity mass is 1.0, and α uses ⟨√m⟩² = 0.84, over 3 bands. Summed over the polar modes, α is 1.79, and with a mean phonon of 25 meV the length √(ħ/2mω) is 13.4 Å. The polaron is bound by 46.2 meV, and its mass is 1.4. The bands' mixing, which is left out, would make the polaron heavier. By direction and band, the masses run from about 0.21 to 1.6 or more, so one mass stands for them only roughly."]}, "run_times": {"this_property": ["r²SCAN+rVV10 finite-difference Γ-point phonons with their ground state (24 atoms, 45 k-points): 11 min on 16 vCPUs (Intel Xeon).", "r²SCAN DFPT permittivity and Born charges with their ground state (24 atoms, 45 k-points, further k-points of its own for the field's response): 26 s on 16 vCPUs (AMD EPYC).", "r²SCAN+rVV10 single point with band energies, 2 runs (24 atoms, 36 k-points): 41 s (bands at 49 k-points) and 66 s (bands at 71 k-points) on 16 vCPUs (Intel Xeon).", "r²SCAN+rVV10 single point with band energies (24 atoms, 36 k-points, bands at 1 k-point): 44 s on 4 vCPUs (Intel Xeon).", "Together these used 3.6 vCPU-hours."]}}